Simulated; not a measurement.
{"formula": "Sr2Ca2Bi2Se", "space_group": "I4/mmm", "property": "dielectric response", "method": {"name": "r²SCAN perturbation theory for the field, and r²SCAN+rVV10 finite displacements for the vibrations, at 0 K", "program": "dft", "known_error": "In our tests against measurements, in r²SCAN, electronic permittivities of main-group and closed-shell compounds were typically 4% too high (65 crystals), and static ones over 40 were from 6 to 130% too high, the largest worst (8, mostly measured at room temperature)."}, "notes": ["In our tests on crystals that have gaps under 1.5 eV and no Pb or Bi, the electronic permittivity was up to 40% off.", "The indices and the reflectance, at normal incidence, hold well below the gap and above the vibrations, and the polarisability is by Clausius and Mossotti's relation. A single permittivity is a mean over directions, and the single index and the reflectance follow from the mean electronic permittivity. The principal indices are listed lowest first, and the birefringence is their spread.", "Tensors have x along a and y in the plane of a and b, and a Born tensor is that of the atom at its site's listed position, with a row for each direction of the field.", "The listed frequencies are harmonic, at Γ and transverse, with each degenerate set given once. Stability away from Γ wasn't calculated.", "The remaining notes are on the crystal's structure and ground state.", "The ground state's two gaps alone don't show whether spin–orbit coupling has inverted the bands.", "Without spin–orbit coupling, the gap in r²SCAN+rVV10 of a compound of Pb, Bi or Po can be far wider than the real one, as it is in PbTe and Bi₂Te₃.", "With spin–orbit coupling a gap in r²SCAN+rVV10 is usually too narrow, unless the bands are inverted, so it needn't be nearer the real one than the gap without."], "caution": "Some of these results are doubtful; see the notes after them.", "values": {"static_permittivity": 41.3, "electronic_permittivity": 9.61, "ionic_permittivity": 31.7, "refractive_index": 3.1, "principal_refractive_indices": [3.018, 3.14, 3.14], "birefringence": 0.122, "reflectance_below_the_gap": 0.262, "electronic_polarisability_Å3_per_formula_unit": 43.8, "static_permittivity_tensor": [[53.6, 0, 0], [0, 53.6, 0], [0, 0, 16.7]], "electronic_permittivity_tensor": [[9.86, 0, 0], [0, 9.86, 0], [0, 0, 9.11]], "born_charges_e": [{"site": "Sr", "mean": 2.46, "tensor": [[2.49, 0, 0], [0, 2.49, 0], [0, 0, 2.38]]}, {"site": "Ca", "mean": 2.36, "tensor": [[3.01, 0, 0], [0, 2.11, 0], [0, 0, 1.97]]}, {"site": "Bi", "mean": -3.29, "tensor": [[-3.39, 0, 0], [0, -3.39, 0], [0, 0, -3.07]]}, {"site": "Se", "mean": -3.07, "tensor": [[-3.32, 0, 0], [0, -3.32, 0], [0, 0, -2.57]]}], "infrared_active_frequencies_cm-1": [34, 78, 98, 98, 120, 158, 352], "permittivity_that_each_adds": [22.9, 3.84, 0.87, 2.2, 1.62, 0.05, 0.21], "other_optical_frequencies_cm-1": [45, 59, 78, 79, 132], "highest_polar_longitudinal_frequency_cm-1": 358}, "structure": {"cell": {"a": 5.328, "c": 17.425}, "sites": [["Sr", "4e", 0, 0, 0.1771], ["Ca", "4c", 0, 0.5, 0], ["Bi", "4e", 0, 0, 0.3696], ["Se", "2a", 0, 0, 0]], "relaxed_in": "r²SCAN+rVV10", "starting_structure": "a calculated one from the Alexandria database"}, "ground_state": {"method": "r²SCAN+rVV10", "program": "dft", "energy_above_hull_meV_per_atom": 77, "magnetic_order": "none"}, "notes_on_the_results": {"notes": ["The least direct gap is only 0.96 eV in r²SCAN+rVV10, whose gaps are usually too narrow, and spin–orbit coupling is left out, so the electronic permittivity and the figures that follow from it may be far off.", "Of the 31.7 that the ions add to the mean permittivity, 22.9 comes from the vibration at 34 cm⁻¹ (kinetic energy 75% Sr and 23% Bi) and 3.84 from that at 78 cm⁻¹ (65% Ca, 19% Bi and 15% Se). The polar vibrations' mean frequency, weighted by what each adds and taken over inverse squares, is 39 cm⁻¹.", "The lowest optical vibration's kinetic energy is 75% Sr and 23% Bi, and the highest one's 72% Ca and 28% Se.", "Spin–orbit coupling may invert the bands, and these values, which leave it out, could then be far off.", "The structure's symmetry forbids piezoelectricity."]}, "run_times": {"this_property": ["r²SCAN+rVV10 finite-difference Γ-point phonons with their ground state, 2 runs (7 atoms): 27 s (100 k-points) and 2.5 min (392 k-points) on 16 vCPUs (Intel Xeon).", "r²SCAN DFPT permittivity and Born charges with their ground state (7 atoms, 100 k-points, further k-points of its own for the field's response): 22 s on 16 vCPUs (AMD EPYC).", "Together these used 53 vCPU-minutes."]}}